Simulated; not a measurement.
{"material": "amorphous Tb₀.₈Si₀.₂O₀.₉₇N₀.₄₂ on monolayer MoS₂", "family": "amorphous insulators on monolayer channels", "design": {"channel": "MoS2", "host": "Tb", "guest": "Si", "share": 0.2, "nitrogen": 0.3}, "what": "one periodic stack of amorphous Tb₀.₈Si₀.₂O₀.₉₇N₀.₄₂ and monolayer MoS₂, with two interfaces", "formula": "Mo12Tb40H8N22O51S24Si10", "method": "A stack is periodic, with one perfect trigonal prismatic sheet of 12 formula units between the two faces of a film of the insulator. The film was melted and quenched alone by the learned potential PET-MAD, with every mass set to 25 u, and four hydrogens on each face, which extra anions balance (two H₂O in an oxide). Restraints kept it within 21 Å, the anions apart, and each hydrogen on an anion near its face. That potential, with D3's dispersion, laid the sheet on the film and set the stack's height. Then r²SCAN+rVV10 relaxed its atoms for up to about eight steps at Γ, and r²SCAN at one other k-point lined up the sheet and the film's middle by the potentials at their atoms. The insulator's edges are medians over 6 cells of the glass alone, which PET-MAD quenched and r²SCAN relaxed. They are from PBE0 with 1/ε∞ of exact exchange, in one snapshot of PET-MAD's zero-point and 300 K vibrations. The sheet is cut from the 2H crystal, as r²SCAN+rVV10 relaxes that. Its edges are the free sheet's in HSE06, each moved as spin–orbit coupling moves r²SCAN's. The code is our DFT code, but for the crystal, the spin–orbit shifts and the glass's ε∞, which are VASP's.", "check_against_measurements": {"summary": "This method failed its check, against 20 barriers for holes by photoemission on MoS₂ and WS₂ of one or more layers. A change of insulator was 1.31 eV off (root mean square), where 0.5 was allowed and predicting no change gives 1.28. The values were 1.0 eV off, and the worst, one each of TiO₂ and ZnO, 2.5 eV. Three changes of channel on silica were 0.95 eV off, against 0.57. Six conduction edges by internal photoemission were from 0.4 eV too low to 1.4 eV too high. These figures are from before hydrogen was tethered to the anions in the melt. The channel's gap, which the barrier for electrons subtracts, is unchecked, as are the density, the permittivity and the bonds.", "properties": {}}, "known_limit": "Where our DFT code holds a lanthanide's 4f shell in the core, it uses pslibrary's PAW files with an added f projector. That projector was set by agreement with VASP, so a repeat in VASP isn't wholly independent.", "caveats": ["The barriers rest on the dipoles of the film's faces, which the potential and the assumed amount of hydrogen set, and the standard errors leave that out. The potential feels no long-range field, and nothing keeps a film unpolarised. So a stack's barriers are for the film's middle, between faces whose own can differ by 2 eV. An insulator that is grown on a sheet may meet it quite differently, and its screening of the sheet's gap isn't included.", "A stack has a gap if r²SCAN gives it over 0.3 eV at its one k-point. The others are averaged in, and the mean is unsound if they are the majority.", "The learned potential treated Tb as Y. DFT has Tb with its 4f shell in the core, so the edges leave out any 4f levels.", "By our own rule, a cell is partly crystallised if its cations' strongest Bragg peak is over half a perfect crystal's. Glassy ones have 0.15 to 0.4 of it, and some lie between.", "The hybrid's gaps of these glasses can miss those of real films by about 2 eV either way. Silica's is 9.9 eV against a measured 8.9 (Afanas'ev and Stesmans, 2000).", "The quick quench leaves defects in some films, such as molecules of water, or silicon with under four anions."], "this_stack": {"electron_barrier_ev": null, "hole_barrier_ev": null, "r2scan_gap_at_one_k_point_ev": 0.1}, "mean_of_all_stacks": {"electron_barrier_ev": null, "hole_barrier_ev": null, "percent_with_a_gap": 25.0}, "partly_crystallised": false, "strongest_bragg_peak_of_the_cations": 0.309, "closest_pair_across_without_hydrogen": {"atoms": "S–O", "angstrom": 2.54}, "hydrogens_on_no_anion": 0, "oxygens_with_two_or_more_hydrogens": 0, "silicons_with_under_four_anions": 0, "quench_ps": 14.4, "structure_from_learned_potential": {"lattice_angstrom": [[11.0, 0.0, 0.0], [-5.5, 9.526, 0.0], [0.0, 0.0, 25.11]], "sites_fractional": [["Mo", 0.1544, 0.6878, 0.0487], ["S", 0.8207, 0.3557, 0.9861], ["S", 0.8225, 0.3563, 0.1097], ["Mo", 0.3219, 0.0239, 0.0496], ["S", 0.9886, 0.6905, 0.9867], ["S", 0.987, 0.6881, 0.1103], ["Mo", 0.155, 0.195, 0.0486], ["S", 0.824, 0.857, 0.9851], ["S", 0.8209, 0.8581, 0.1094], ["Mo", 0.3229, 0.5229, 0.0479], ["S", 0.9897, 0.1917, 0.9855], ["S", 0.9857, 0.1899, 0.1096], ["Mo", 0.4901, 0.8555, 0.0462], ["S", 0.156, 0.5231, 0.9859], ["S", 0.1561, 0.5225, 0.1102], ["Mo", 0.4872, 0.3557, 0.0492], ["S", 0.1564, 0.0275, 0.9889], ["S", 0.1537, 0.0281, 0.1094], ["Mo", 0.656, 0.6902, 0.0471], ["S", 0.3229, 0.3572, 0.9865], ["S", 0.3221, 0.3588, 0.1109], ["Mo", 0.8226, 0.0238, 0.0467], ["S", 0.4884, 0.6876, 0.9846], ["S", 0.4898, 0.691, 0.1091], ["Mo", 0.6547, 0.1894, 0.0479], ["S", 0.3187, 0.856, 0.9871], ["S", 0.3252, 0.855, 0.1083], ["Mo", 0.8216, 0.5215, 0.0481], ["S", 0.4853, 0.1885, 0.9875], ["S", 0.4892, 0.1894, 0.1114], ["Mo", 0.9872, 0.8568, 0.0487], ["S", 0.6549, 0.5195, 0.9869], ["S", 0.6565, 0.5252, 0.1097], ["Mo", 0.9885, 0.3563, 0.0477], ["S", 0.6558, 0.0244, 0.9841], ["S", 0.6553, 0.0214, 0.109], ["O", 0.4361, 0.762, 0.3257], ["N", 0.3484, 0.0938, 0.3705], ["N", 0.7623, 0.8822, 0.3205], ["Tb", 0.0302, 0.3355, 0.4435], ["O", 0.8451, 0.6341, 0.5378], ["O", 0.6059, 0.3258, 0.3572], ["Tb", 0.2462, 0.0676, 0.4797], ["Si", 0.2106, 0.9471, 0.3432], ["Si", 0.0415, 0.9879, 0.8403], ["O", 0.9942, 0.1691, 0.5635], ["O", 0.855, 0.3735, 0.5779], ["Tb", 0.5293, 0.6555, 0.8001], ["N", 0.6745, 0.3994, 0.233], ["N", 0.6349, 0.1384, 0.5201], ["O", 0.2253, 0.4654, 0.282], ["Tb", 0.9364, 0.7429, 0.7438], ["O", 0.0712, 0.5287, 0.7057], ["Tb", 0.5824, 0.0576, 0.7286], ["Tb", 0.4856, 0.2016, 0.283], ["Tb", 0.6775, 0.2031, 0.618], ["O", 0.924, 0.819, 0.2437], ["Tb", 0.1905, 0.2695, 0.323], ["O", 0.2775, 0.9553, 0.2801], ["N", 0.5409, 0.756, 0.4298], ["Tb", 0.0491, 0.501, 0.6201], ["O", 0.1465, 0.077, 0.6431], ["N", 0.8882, 0.8433, 0.8181], ["Tb", 0.8428, 0.0226, 0.783], ["O", 0.7498, 0.169, 0.7948], ["N", 0.818, 0.3582, 0.4456], ["Tb", 0.7254, 0.3975, 0.5198], ["N", 0.3039, 0.5291, 0.773], ["O", 0.995, 0.1079, 0.8548], ["O", 0.5829, 0.6117, 0.7238], ["O", 0.8808, 0.9265, 0.7108], ["O", 0.7356, 0.0602, 0.6578], ["O", 0.2014, 0.4136, 0.5083], ["Tb", 0.1302, 0.025, 0.2283], ["Tb", 0.3779, 0.4016, 0.4549], ["N", 0.9874, 0.2417, 0.361], ["Tb", 0.3732, 0.2188, 0.6109], ["O", 0.6009, 0.3781, 0.6003], ["Tb", 0.8994, 0.6003, 0.2551], ["O", 0.0367, 0.1549, 0.2486], ["N", 0.8, 0.8577, 0.6025], ["Tb", 0.8103, 0.5343, 0.3904], ["Tb", 0.6544, 0.8241, 0.6749], ["Si", 0.1575, 0.2979, 0.5585], ["O", 0.1807, 0.8762, 0.1887], ["O", 0.1495, 0.1733, 0.4364], ["Tb", 0.1277, 0.7375, 0.8745], ["O", 0.3565, 0.4456, 0.3737], ["Si", 0.6307, 0.694, 0.4639], ["O", 0.2068, 0.8078, 0.3683], ["O", 0.1321, 0.6801, 0.2587], ["O", 0.0621, 0.8818, 0.5221], ["Tb", 0.4423, 0.8795, 0.4002], ["O", 0.957, 0.7037, 0.445], ["O", 0.493, 0.6341, 0.6263], ["Tb", 0.65, 0.4472, 0.7], ["O", 0.3073, 0.2147, 0.2611], ["N", 0.5328, 0.5816, 0.5145], ["O", 0.3755, 0.049, 0.5609], ["O", 0.4765, 0.2601, 0.4562], ["N", 0.1964, 0.3952, 0.6154], ["O", 0.4223, 0.0559, 0.7767], ["N", 0.0544, 0.9501, 0.3354], ["Tb", 0.9048, 0.3792, 0.7614], ["O", 0.3531, 0.8932, 0.8684], ["Tb", 0.3424, 0.0984, 0.8516], ["O", 0.5739, 0.2151, 0.8692], ["N", 0.348, 0.9141, 0.4742], ["O", 0.1029, 0.7408, 0.7927], ["N", 0.1651, 0.0789, 0.792], ["Tb", 0.3697, 0.6242, 0.5567], ["Tb", 0.7787, 0.9884, 0.5368], ["N", 0.1938, 0.6766, 0.5695], ["Tb", 0.3251, 0.8686, 0.6261], ["O", 0.4986, 0.8845, 0.5608], ["O", 0.4016, 0.8463, 0.2208], ["Tb", 0.5498, 0.6544, 0.3549], ["Tb", 0.7955, 0.2495, 0.3423], ["Tb", 0.1689, 0.5919, 0.3353], ["O", 0.634, 0.1117, 0.2841], ["Tb", 0.6706, 0.6238, 0.588], ["Si", 0.4662, 0.9928, 0.5239], ["Tb", 0.5761, 0.0179, 0.8532], ["N", 0.8346, 0.1135, 0.4592], ["O", 0.353, 0.3126, 0.8549], ["Tb", 0.2663, 0.0587, 0.7188], ["Si", 0.5061, 0.1966, 0.4001], ["O", 0.7323, 0.2985, 0.6981], ["Tb", 0.1748, 0.2943, 0.8059], ["O", 0.1184, 0.9368, 0.8836], ["O", 0.9199, 0.4833, 0.3246], ["N", 0.9529, 0.4867, 0.856], ["Tb", 0.976, 0.123, 0.6593], ["Tb", 0.3516, 0.4833, 0.6886], ["Tb", 0.7243, 0.4327, 0.8572], ["Tb", 0.9985, 0.8455, 0.6184], ["O", 0.4021, 0.3143, 0.6931], ["Si", 0.2523, 0.83, 0.2336], ["Tb", 0.2456, 0.7066, 0.7451], ["Si", 0.9103, 0.7669, 0.495], ["Si", 0.7223, 0.1749, 0.4585], ["N", 0.6038, 0.8839, 0.787], ["Si", 0.8865, 0.8379, 0.306], ["O", 0.8149, 0.6666, 0.3231], ["O", 0.8239, 0.6397, 0.6627], ["Tb", 0.5868, 0.9052, 0.2675], ["N", 0.149, 0.8364, 0.6827], ["O", 0.4348, 0.8248, 0.6894], ["O", 0.4586, 0.0955, 0.6608], ["O", 0.2653, 0.2375, 0.5401], ["O", 0.621, 0.5739, 0.866], ["Tb", 0.9169, 0.0223, 0.3986], ["Tb", 0.1485, 0.7088, 0.4829], ["O", 0.6429, 0.5782, 0.4217], ["O", 0.7781, 0.5056, 0.7735], ["O", 0.1519, 0.5652, 0.4236], ["N", 0.8023, 0.8279, 0.478], ["N", 0.6032, 0.1128, 0.4066], ["O", 0.0054, 0.2321, 0.7408], ["H", 0.9423, 0.119, 0.2613], ["H", 0.6906, 0.3461, 0.2029], ["H", 0.6208, 0.4403, 0.2137], ["H", 0.1943, 0.4509, 0.2455], ["H", 0.4246, 0.3936, 0.8735], ["H", 0.6193, 0.6021, 0.9022], ["H", 0.9614, 0.4237, 0.8842], ["H", 0.8289, 0.7817, 0.8489]]}, "structure_after_r2scan": {"lattice_angstrom": [[11.0, 0.0, 0.0], [-5.5, 9.526, 0.0], [0.0, 0.0, 25.11]], "sites_fractional": [["Mo", 0.1334, 0.7152, 0.0427], ["S", 0.7957, 0.3796, 0.9803], ["S", 0.7992, 0.3788, 0.1047], ["Mo", 0.2983, 0.0468, 0.0445], ["S", 0.9634, 0.7128, 0.9812], ["S", 0.9666, 0.712, 0.1057], ["Mo", 0.1318, 0.2165, 0.0446], ["S", 0.8001, 0.8805, 0.9813], ["S", 0.7996, 0.8826, 0.1061], ["Mo", 0.3006, 0.5487, 0.0434], ["S", 0.9672, 0.2148, 0.9806], ["S", 0.9638, 0.216, 0.1057], ["Mo", 0.4669, 0.8801, 0.0416], ["S", 0.1345, 0.5483, 0.9804], ["S", 0.1319, 0.5478, 0.1047], ["Mo", 0.4636, 0.3797, 0.0456], ["S", 0.1319, 0.0501, 0.9834], ["S", 0.1314, 0.0486, 0.1065], ["Mo", 0.6333, 0.7155, 0.0442], ["S", 0.2993, 0.3805, 0.9822], ["S", 0.298, 0.3829, 0.107], ["Mo", 0.8007, 0.0483, 0.0429], ["S", 0.4681, 0.713, 0.9803], ["S", 0.4663, 0.7159, 0.1054], ["Mo", 0.6309, 0.2128, 0.0428], ["S", 0.3001, 0.8838, 0.9806], ["S", 0.3026, 0.8792, 0.1037], ["Mo", 0.7987, 0.546, 0.0437], ["S", 0.4626, 0.2146, 0.9826], ["S", 0.4659, 0.212, 0.1069], ["Mo", 0.9655, 0.8802, 0.0442], ["S", 0.6295, 0.5458, 0.9841], ["S", 0.6335, 0.5486, 0.1068], ["Mo", 0.9649, 0.3808, 0.0421], ["S", 0.6345, 0.0473, 0.9799], ["S", 0.6319, 0.0459, 0.1046], ["O", 0.4297, 0.7524, 0.3268], ["N", 0.3451, 0.0928, 0.3688], ["N", 0.7572, 0.8794, 0.322], ["Tb", 0.0265, 0.3315, 0.4465], ["O", 0.8527, 0.64, 0.5426], ["O", 0.6041, 0.3208, 0.3569], ["Tb", 0.2467, 0.0664, 0.48], ["Si", 0.2084, 0.9433, 0.3421], ["Si", 0.0506, 0.9736, 0.8438], ["O", 0.0011, 0.1653, 0.5617], ["O", 0.8687, 0.3777, 0.5724], ["Tb", 0.5705, 0.6467, 0.8001], ["N", 0.6787, 0.3921, 0.2312], ["N", 0.6316, 0.139, 0.5208], ["O", 0.2149, 0.4497, 0.2846], ["Tb", 0.9576, 0.7427, 0.7429], ["O", 0.1486, 0.54, 0.7056], ["Tb", 0.6127, 0.074, 0.728], ["Tb", 0.4813, 0.1969, 0.283], ["Tb", 0.692, 0.2056, 0.6146], ["O", 0.9113, 0.8127, 0.2433], ["Tb", 0.1898, 0.2588, 0.3293], ["O", 0.2762, 0.9524, 0.2788], ["N", 0.5322, 0.7417, 0.4338], ["Tb", 0.0556, 0.4957, 0.6241], ["O", 0.1579, 0.0733, 0.6431], ["N", 0.8959, 0.8334, 0.8208], ["Tb", 0.8655, 0.0281, 0.7864], ["O", 0.7581, 0.1831, 0.7987], ["N", 0.8138, 0.3517, 0.4445], ["Tb", 0.7308, 0.4055, 0.5198], ["N", 0.3393, 0.5315, 0.7839], ["O", 0.0153, 0.0999, 0.8608], ["O", 0.6077, 0.6109, 0.7203], ["O", 0.895, 0.9329, 0.7139], ["O", 0.7492, 0.0609, 0.6557], ["O", 0.2075, 0.4141, 0.509], ["Tb", 0.1205, 0.0215, 0.231], ["Tb", 0.3845, 0.4034, 0.4571], ["N", 0.9823, 0.2351, 0.3641], ["Tb", 0.3804, 0.2227, 0.6127], ["O", 0.6143, 0.3788, 0.6036], ["Tb", 0.8966, 0.5986, 0.2565], ["O", 0.0226, 0.1481, 0.2512], ["N", 0.8154, 0.8584, 0.6056], ["Tb", 0.8086, 0.5289, 0.3913], ["Tb", 0.6637, 0.8271, 0.6801], ["Si", 0.1635, 0.2961, 0.5582], ["O", 0.1711, 0.8735, 0.1876], ["O", 0.1455, 0.1653, 0.4344], ["Tb", 0.1175, 0.6997, 0.8733], ["O", 0.3573, 0.4404, 0.3747], ["Si", 0.6315, 0.6888, 0.4674], ["O", 0.2039, 0.8052, 0.3679], ["O", 0.1293, 0.678, 0.2579], ["O", 0.0651, 0.8812, 0.5215], ["Tb", 0.4378, 0.8717, 0.4031], ["O", 0.9504, 0.6937, 0.4479], ["O", 0.4927, 0.6386, 0.6294], ["Tb", 0.6689, 0.4406, 0.6985], ["O", 0.3019, 0.212, 0.2611], ["N", 0.5429, 0.5781, 0.5194], ["O", 0.3779, 0.0413, 0.5674], ["O", 0.4744, 0.2555, 0.4554], ["N", 0.1992, 0.3858, 0.6164], ["O", 0.4389, 0.0401, 0.7813], ["N", 0.053, 0.9469, 0.3319], ["Tb", 0.9569, 0.4071, 0.7592], ["O", 0.3415, 0.8314, 0.8554], ["Tb", 0.3453, 0.0737, 0.8546], ["O", 0.5675, 0.1689, 0.8807], ["N", 0.3466, 0.9085, 0.4778], ["O", 0.087, 0.676, 0.7906], ["N", 0.1739, 0.0624, 0.7954], ["Tb", 0.3786, 0.6291, 0.5574], ["Tb", 0.7815, 0.9851, 0.5401], ["N", 0.196, 0.6765, 0.5747], ["Tb", 0.3331, 0.8644, 0.6332], ["O", 0.5073, 0.8835, 0.5618], ["O", 0.3954, 0.8423, 0.2175], ["Tb", 0.5499, 0.6492, 0.3569], ["Tb", 0.7915, 0.2448, 0.3426], ["Tb", 0.1678, 0.5871, 0.3362], ["O", 0.627, 0.1031, 0.284], ["Tb", 0.6755, 0.6231, 0.5951], ["Si", 0.4662, 0.9896, 0.5274], ["Tb", 0.57, 0.9835, 0.8492], ["N", 0.8268, 0.1055, 0.461], ["O", 0.3765, 0.2928, 0.8573], ["Tb", 0.283, 0.0647, 0.7207], ["Si", 0.5029, 0.1918, 0.3995], ["O", 0.7927, 0.3206, 0.6912], ["Tb", 0.2007, 0.2922, 0.8117], ["O", 0.1246, 0.913, 0.8854], ["O", 0.9192, 0.4804, 0.3244], ["N", 0.9633, 0.4534, 0.8613], ["Tb", 0.989, 0.1217, 0.6594], ["Tb", 0.3468, 0.4855, 0.6919], ["Tb", 0.7311, 0.3707, 0.8483], ["Tb", 0.0129, 0.8402, 0.6171], ["O", 0.4052, 0.3158, 0.6957], ["Si", 0.2469, 0.8274, 0.2319], ["Tb", 0.2995, 0.7256, 0.7611], ["Si", 0.9102, 0.7652, 0.497], ["Si", 0.7163, 0.1702, 0.4593], ["N", 0.6265, 0.8792, 0.7834], ["Si", 0.8796, 0.8343, 0.3062], ["O", 0.81, 0.6643, 0.3243], ["O", 0.8478, 0.6366, 0.6638], ["Tb", 0.5787, 0.8961, 0.2683], ["N", 0.1616, 0.843, 0.6892], ["O", 0.459, 0.8398, 0.6946], ["O", 0.4833, 0.1127, 0.6663], ["O", 0.2726, 0.2373, 0.539], ["O", 0.6445, 0.5282, 0.861], ["Tb", 0.912, 0.0162, 0.4009], ["Tb", 0.1448, 0.703, 0.4878], ["O", 0.6407, 0.5718, 0.4248], ["O", 0.7935, 0.489, 0.7719], ["O", 0.1482, 0.563, 0.4252], ["N", 0.8022, 0.8254, 0.4796], ["N", 0.5977, 0.106, 0.4068], ["O", 0.031, 0.2383, 0.746], ["H", 0.9323, 0.1094, 0.2683], ["H", 0.701, 0.3291, 0.2081], ["H", 0.6284, 0.4241, 0.2052], ["H", 0.1745, 0.4197, 0.2497], ["H", 0.4644, 0.3767, 0.8667], ["H", 0.644, 0.5552, 0.8977], ["H", 0.9647, 0.3793, 0.8859], ["H", 0.8439, 0.7644, 0.851]]}, "definitions": "The barrier for holes is the channel's valence edge less the insulator's, and that for electrons is the insulator's conduction edge less the channel's. By our own rule, the glass's valence edge passes over one filled level for every 20 anions, which in oxides usually puts it 0.2 to 0.7 eV under the highest, and with nitrogen can put it further. Its conduction edge passes over up to as many empty levels that are spread over fewer than ten atoms.", "notes_on_the_results": {"why_null": "Most of this design's stacks have no gap, so charge can cross their interfaces and pin the line-up. The mean barriers are left null, as are those of each stack with no gap."}, "run_times": ["r²SCAN and HSE06 on the channel in our DFT code, 2 runs (3 to 12 atoms): 8 to 30 s each on 16 vCPUs (AMD EPYC, Intel Xeon).", "melt, quench and vibrations of the glass with PET-MAD, 6 runs (103 atoms): 1,959 to 2,384 s each on 4 vCPUs (AMD EPYC).", "r²SCAN relaxation of the glass in our DFT code, 6 runs (103 atoms): 159 to 910 s each on 16 vCPUs (AMD EPYC, Intel Xeon).", "levels of the glass in our DFT code, once with HSE06 and twice with dielectric-dependent PBE0, 6 runs (103 atoms): 219 to 368 s each on 16 vCPUs (AMD EPYC).", "melt and quench of the film with PET-MAD, 16 runs (131 atoms): 889 to 2,569 s each on 4 vCPUs (AMD EPYC, Intel Xeon).", "relaxation of the sheet on the film with PET-MAD and D3, 16 runs (167 atoms): 389 to 765 s each on 4 vCPUs (AMD EPYC).", "r²SCAN+rVV10 relaxation of the stack in our DFT code, 16 runs (167 atoms): 89 to 169 s each on 16 vCPUs (AMD EPYC, Intel Xeon)."]}